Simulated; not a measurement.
{"formula": "NaPr2(SO4)2F3", "space_group": "C2/c", "property": "refractive index and optical absorption", "method": {"name": "r²SCAN by independent particles, moved to HSE06's gap, without excitons, local fields, phonons or spin–orbit coupling", "program": "our DFT code"}, "notes": ["The 4f electrons of Pr are held in the core, so every transition from or to them is missing, and the real crystal can absorb light below these onsets.", "The onsets share the error of HSE06's gap. In our tests on 19 crystals other than halides to which it gave over 6 eV, HSE06 missed the measured gap, mostly an edge of absorption, by 0.65 eV on average, and was usually too narrow.", "Coordinates of k are in the reciprocal axes of the conventional cell.", "The remaining notes are on the crystal's structure and ground state.", "Pr is calculated as trivalent, with its 4f electrons held in the core, so their moment and levels are left out. Its PAW file is pslibrary's, regenerated with an added f projector that was set by agreement with VASP.", "Pr's filled 4f level can really lie above the anions' bands, and narrow the gap greatly.", "The gap in r²SCAN is usually too narrow, unless a real 4f level lies inside it."], "values": {"refractive_index_at_long_wavelengths": 1.66, "electronic_permittivity": 2.74, "refractive_index_at_589_nm": 1.67, "refractive_index_at_589_nm_by_polarisation": {"at 31° from a": 1.66, "along b": 1.66, "at 57° from c": 1.68}, "birefringence_at_long_wavelengths": 0.026, "birefringence_at_589_nm": 0.027, "abbe_number": 76, "onset_of_direct_absorption_at_1_per_μm_eV": 8.26, "onset_above_band_gap_eV": 0.08, "onset_of_direct_absorption_at_10_per_μm_eV": 8.49, "direct_absorption_at_589_nm_per_μm": 0, "efficiency_of_an_ideal_solar_cell_0.5_μm_thick_by_direct_absorption_percent": 0.0}, "structure": {"cell": {"a": 15.656, "b": 6.93, "c": 8.241, "beta": 115.71}, "sites": [["Na", "4e", 0, 0.1223, 0.25], ["Pr", "8f", 0.1197, 0.4086, 0.962], ["S", "8f", 0.1786, 0.0853, 0.6619], ["O", "8f", 0.1197, 0.0901, 0.1139], ["O", "8f", 0.1308, 0.2357, 0.5263], ["O", "8f", 0.1943, 0.1504, 0.8451], ["O", "8f", 0.2249, 0.4527, 0.3208], ["F", "4e", 0, 0.7886, 0.25], ["F", "8f", 0.0446, 0.4436, 0.1602]], "relaxed_in": "r²SCAN", "starting_structure": "a calculated one from the Materials Project"}, "ground_state": {"method": "r²SCAN", "program": "our DFT code", "energy_above_hull_meV_per_atom": 0, "magnetic_order_without_4f_moments": "none"}, "notes_on_the_results": {"notes": ["Every transition is moved up by 1.23 eV, which makes the least direct gap 8.24 eV, as in HSE06. The band gap in HSE06 is 8.18 eV, and without phonons nothing is absorbed between the two.", "The transition across r²SCAN's least direct gap, at a point near k = (0.81, 0.13, −0.16), is weak: its Kane energy 2|p|²/m is 0.03 eV, as a mean over polarisations. The first transition at that point whose mean Kane energy is 1 eV or more lies 0.71 eV higher.", "Some polarisation reaches 1 per μm at 8.24 eV, and at 8.33 eV all of them do, a spread of 0.08 eV. The first polarisation lies along b and the last at 43° from a, 90° apart.", "Up to 15 eV, the mean ε₂, smoothed, has peaks of 2.2 at 9.1 eV and 4.7 at 11.8 eV."], "on_the_method": {"known_error": "We have no test with 4f electrons held in the core, and in our tests on 54 other crystals with direct gaps over 1.2 eV, it missed the refractive index measured below the gap by 3% on average."}}, "run_times": {"this_property": ["Our DFT code, HSE06 single point with band energies (32 atoms, 16 k-points, bands at 5 k-points): 3.8 min on 16 vCPUs (AMD EPYC).", "Our DFT code, r²SCAN single point with independent-particle optics, 2 runs (32 atoms, 48 k-points): 21 s (1 k-point for the optics, 88 empty bands) and 8.3 min (122 empty bands) on 16 vCPUs.", "Together these used 3.3 vCPU-hours."]}}